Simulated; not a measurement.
{"formula": "Zr3NiRu2", "space_group": "P4/mmm", "property": "magnetic ground state among collinear orders", "method": {"name": "r²SCAN", "program": "dft", "known_error": "On metals of V to Ni other than oxides and halides in our tests, it told rightly whether a magnet has a net moment or is an antiferromagnet in 82 of 96, made strong magnets' net moments 14% too large on average, and gave moments to 13 of 22 that have no magnetic order. Its competing phases and elements may have used any of our builds. Put on one zero, their energies agreed within 0.13 meV per atom in nine of ten, but about one magnetic run in fifty ended in another state."}, "notes": ["The moments are spins alone, and a site's is that within a sphere whose radius is about 0.4 of its atom's shortest bond.", "Plain r²SCAN's moments in the antiferromagnetic metals that we tested were about right where the measured ones are large, but 1 to 2 μB too high where those are about 2 μB or less. Plain r²SCAN also gives moments, small or large, to many metals that have no magnetic order."], "caution": "Some of these results are doubtful; see the notes after them.", "structure": {"cell": {"a": 3.247, "c": 9.69}, "sites": [["Zr", "1a", 0, 0, 0], ["Zr", "2g", 0, 0, 0.3371], ["Ni", "1d", 0.5, 0.5, 0.5], ["Ru", "2h", 0.5, 0.5, 0.1689]], "relaxed_in": "r²SCAN", "starting_structure": "a calculated one from the Alexandria database"}, "values": {"magnetic_order": "antiferromagnetic", "kind_of_order_is_decided_in_this_method": true, "net_moment_μB_per_formula_unit": 0.0, "site_moments_μB": {"Ni": [0.66, -0.66]}, "list_of_orders": [{"order": "spins opposed in all of the Ni–Ni pairs at 3.23 Å and half at 9.76 Å", "energy_meV_per_magnetic_atom": -27}, {"order": "the ground state's order (spins opposed in all of the Ni–Ni pairs at 3.23 Å and all at 9.76 Å)", "energy_meV_per_magnetic_atom": -20}, {"order": "spins opposed in all of the Ni–Ni pairs at 3.23 Å and none at 9.76 Å", "energy_meV_per_magnetic_atom": -15.0}, {"order": "spins opposed in none of the Ni–Ni pairs at 3.23 Å and all at 9.76 Å (0.4 μB on Ni)", "energy_meV_per_magnetic_atom": -9.0}, {"order": "parallel spins (0.1 μB on Ni)", "energy_meV_per_magnetic_atom": 0}]}, "ground_state": {"method": "r²SCAN", "program": "dft", "energy_above_hull_meV_per_atom": 57}, "notes_on_the_results": {"notes": ["By their coarse meshes of k-points, the list's energies can be several meV off.", "Spins are opposed in all of the Ni–Ni pairs at 3.25 Å and in none at 4.59 Å. The spins form alternating (111) layers, 2.2 Å apart. Only some starts reach its moments, and DFT often gives such a metal moments that the real one lacks, so this one's may not be real.", "This is the lowest state found from nine collinear starts. The list's distances and energies, per Ni, are from rougher runs with fewer k-points, on the structure relaxed from parallel spins. With the two compared states relaxed and with the full k-points, this state lies 44 meV per Ni below the state without moments. The order that is lowest in the list ends 5.8 meV per Ni above this one. The list leaves out further states, from +3.8 up."]}}